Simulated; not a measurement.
{"formula": "AuIn4", "space_group": "Ccce", "property": "electric field gradients and quadrupole couplings", "method": {"name": "r²SCAN", "program": "dft", "known_error": "These runs use's own PAW data, which differ from the ground state's."}, "notes": ["The gradients are for atoms at rest. Vzz is the tensor's principal value of largest size. A coupling is the size of eQVzz/h, for the isotope's tabulated quadrupole moment Q (Stone, IAEA, INDC(NDS)-0833, 2021).", "Spin–orbit coupling is left out, which can move the gradients at and beside Au and In. In our tests it moved some heavy elements' by next to nothing, and Bi's in Bi₂Se₃ by over half."], "caution": "Some of these results are doubtful; see the notes after them.", "values": {"sites": {"Au": {"Vzz_1e21_V_per_m2": -0.91, "asymmetry": 0.36, "Vzz_axis": "along a", "isotope": "197Au", "quadrupole_coupling_size_MHz": 12.0, "highest_NQR_line_MHz": 6.14}, "In": {"Vzz_1e21_V_per_m2": 6.2, "asymmetry": 0.67, "isotope": "115In", "quadrupole_coupling_size_MHz": 116, "highest_NQR_line_MHz": 18.6}}}, "structure": {"origin_choice": 2, "cell": {"a": 6.347, "b": 12.293, "c": 6.37}, "sites": [["Au", "4a", 0, 0.25, 0.25], ["In", "16i", 0.179, 0.1165, 0.5714]], "relaxed_in": "r²SCAN", "starting_structure": "a calculated one from the Alexandria database"}, "ground_state": {"method": "r²SCAN", "program": "dft", "energy_above_hull_meV_per_atom": null, "magnetic_order": "none"}, "notes_on_the_results": {"notes": ["At Au, a coarser mesh of k-points changes the gradient by 13%.", "By Löwdin's projections in the DFT code, Au's d orbitals hold 9.60 electrons, and dxy + dx²−y² − (dxz + dyz)/2 − dz² is 0.00, with z along the axis of Vzz. These counts move charge from anions to cations, so they compare only between sites with like neighbours, and to about 0.03 electron. A positive imbalance makes Vzz more positive, but uneven p orbitals, which aren't counted, often outweigh it.", "The gradient at Au is less sure than the known error says. Those of linear gold(I) were 11 to 38% too small, and those of square-planar gold(III) up to 1.9 mm/s off, most of all where the measured one is near zero.", "At In, a coarser mesh of k-points may change the gradient by up to a quarter, or by 0.04 × 10²¹ V/m² where it is small.", "The remaining notes are on the crystal's structure and ground state.", "We don't give the energy above the hull, which is in doubt."]}, "run_times": {"this_property": ["r²SCAN single point with electric field gradients (10 atoms, 1,600 k-points): 96 s on 4 vCPUs (Intel Xeon).", "r²SCAN single point with electric field gradients on a coarser k-mesh as a check (10 atoms, 768 k-points): 36 s on 4 vCPUs (Intel Xeon).", "r²SCAN single point (10 atoms, 360 k-points): 43 s on 16 vCPUs (AMD EPYC).", "Together these used 20 vCPU-minutes."]}}